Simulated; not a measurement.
{"formula": "LiYbW2O8", "space_group": "P2/c", "property": "relaxed structure and ground state", "method": {"name": "revPBE+D3", "program": "dft", "in_general": "The crystal is relaxed with density functional theory in a plane-wave PAW code, using revPBE+D3, with spin. That is revPBE, a GGA functional, with the D3(BJ) correction for dispersion forces. DFT starts from a learned potential's guess (PET-MAD or PET-OMat) where that lies near the starting structure, and from the starting structure too where the guess goes far. A few collinear magnetic orders are tried wherever a moment survives, and the relaxation keeps the starting symmetry unless such an order lowers it. All this is at 0 K, for perfectly ordered crystals, without zero-point energy, spin–orbit coupling or a Hubbard U.", "caveats": ["The ground state's runs didn't search the filling of the open d or f shell, so a state of lower energy, perhaps with a gap, may have been missed."]}, "notes": ["Yb's 4f electrons are in the valence. Functionals often place such levels poorly, and we haven't tested revPBE+D3 on them."], "structure": {"cell": {"a": 4.98, "b": 5.918, "c": 10.872, "beta": 114.66}, "sites": [["Li", "2e", 0, 0.2351, 0.25], ["Yb", "2f", 0.5, 0.8196, 0.25], ["W", "4g", 0.2655, 0.3213, 0.0162], ["O", "4g", 0.155, 0.3945, 0.5984], ["O", "4g", 0.2228, 0.1288, 0.1337], ["O", "4g", 0.282, 0.1346, 0.8883], ["O", "4g", 0.3447, 0.4062, 0.3876]], "relaxed_in": "revPBE+D3", "starting_structure": "a calculated one from the Materials Project", "before_relaxation": {"space_group": "P2/c", "cell": {"a": 5.073, "b": 6.027, "c": 11.146, "beta": 114.66}, "sites": [["Li", "2e", 0, 0.2273, 0.25], ["Yb", "2f", 0.5, 0.8395, 0.25], ["W", "4g", 0.2564, 0.3289, 0.0113], ["O", "4g", 0.1605, 0.3855, 0.5946], ["O", "4g", 0.2283, 0.1484, 0.1357], ["O", "4g", 0.2799, 0.1316, 0.8921], ["O", "4g", 0.3359, 0.4095, 0.3931]]}}, "values": {"volume_Å3_per_atom": 12.13, "density_g_per_cm3": 7.71, "formation_energy_eV_per_atom": -2.325, "band_gap_eV": 0.0, "magnetic_order": "ferromagnetic", "net_spin_moment_μB_per_formula_unit": 1.0, "largest_atomic_spin_moment_μB": 0.82}, "notes_on_the_results": {"notes": ["Relaxed LiYbW₂O₈: space group P2/c, 24 atoms in the primitive cell, 12.13 Å³ per atom, 7.71 g/cm³", "Neighbours: Li has 6 O (2 at 2.02, 2 at 2.10 and 2 at 2.69 Å) [LiO₆ octahedron, uneven bonds, angles 71 to 120°; 2 more O at 3.03 Å]. Yb has 6 O (2 at 2.21, 2 at 2.22 and 2 at 2.32 Å) [YbO₆ octahedron, angles 76 to 110°; 2 more O at 3.13 Å]. W has 6 O at 1.79 to 2.27 Å [WO₆ octahedron, uneven bonds, angles 72 to 103°]. O1 has 2 W at 1.99 and 2.08 Å and 1 Yb at 2.22 Å. O2 has 1 W at 1.79 Å, 1 Li at 2.10 Å and 1 Yb at 2.32 Å. O3 has 1 W at 1.80 Å, 1 Yb at 2.21 Å and 1 Li at 2.69 Å. O4 has 2 W at 1.85 and 2.27 Å and 1 Li at 2.02 Å. The shortest W–W distance is 3.28 Å, Li–W 3.36 Å, Li–Yb 3.50 Å and Yb–W 3.64 Å.", "DFT ends in this structure both from the starting structure and from a learned potential's guess.", "Formation energy: −2.325 eV per atom, from bcc Li (space group Im-3m), fcc Yb (space group Fm-3m), bcc W (space group Im-3m) and O₂ molecules.", "Magnetism: ferromagnetic, with a net moment of 1.00 μB per formula unit (μ₀M = 0.080 T). The moments within atomic spheres, whose radii are about 0.4 of each atom's shortest bond and so grow with it, are Yb 0.82, O3 0.04 μB.", "This is the lowest state found from 13 collinear starts. On the structure relaxed from parallel spins, rougher runs with fewer k-points give the states these energies in meV per Yb, by the share of Yb–Yb pairs that are opposed: all at 4.98 Å, none at 5.84 Å and all at 5.92 Å, −0.9; half at 4.98 Å, half at 5.84 Å and none at 5.92 Å, −0.9; parallel, 0; all at 4.98 Å, none at 5.84 Å and none at 5.92 Å, +1.4. With each relaxed and with the full k-points, the best other state lies 10.1 meV per Yb higher. The list leaves out further states, from +8.9 up.", "Band gap (revPBE+D3): none, so it is a metal. Its Fermi level lies about 0.1 eV below a gap of about 3.1 eV, with 2 holes between them for every 24 atoms. The density of states at the Fermi level, averaged over about 0.1 eV, is 0.73 per eV per atom. Its spin polarisation is 100%, in favour of the minority spin. It is a half-metal: the majority spin has a gap of 3.59 eV, with the Fermi level 0.36 eV above the gap's lower edge."]}, "run_times": {"this_calculation": ["The learned potential PET-MAD, first guess at the structure, which DFT may not use (24 atoms): 14 s on 4 vCPUs (Intel Xeon).", "revPBE+D3 single point, 3 runs (24 atoms): from 19 s (72 k-points, light settings) to 2.5 min (36 k-points, spin-polarised) on 4 vCPUs, summing to 4.8 min.", "revPBE+D3 single point, 20 runs (spin-polarised): from 13 s (24 atoms, 72 k-points, light settings) to 1.9 min (48 atoms, 36 k-points, light settings) on 16 vCPUs, summing to 15 min.", "revPBE+D3 relaxation, 3 runs (spin-polarised): from 1.8 min (48 atoms, 96 k-points, 3 steps) to 2.6 min (24 atoms, 120 k-points, 9 steps) on 16 vCPUs (AMD EPYC), summing to 6.4 min.", "revPBE+D3 single point with band energies, 3 runs (24 atoms, 360 k-points, spin-polarised): from 50 s (bands at 9 k-points) to 85 s (bands at 240 k-points) on 16 vCPUs (AMD EPYC), summing to 3.3 min.", "s-dftd3, D3 dispersion energies at several volumes (24 atoms): 1 s on 4 vCPUs (Intel Xeon).", "Together these used 7.0 vCPU-hours."]}}